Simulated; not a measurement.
{"formula": "FeRuSb4", "space_group": "P2/m", "property": "Bader charges", "method": {"name": "r²SCAN, with Bader's analysis of the density", "program": "our DFT code", "known_error": "In our tests on over 100 crystals, our DFT code's and VASP's mean charges of an element differed by 0.01 e in the median, and by about 0.3 e at most, in perchlorates, where our DFT code's match a calculation with all the electrons."}, "notes": ["Sites are numbered by element in the order of the structure's list, and are given only where an element's atoms differ by 0.05 e or more.", "A Bader charge is not an oxidation state: in a salt it's usually smaller, and in an alloy it also counts how the atoms share the space.", "Our own script averages the atoms' charges, and gives any maximum of the density on a bond between two like atoms of a non-metal or metalloid to those atoms.", "Electrons between the atoms, as in an electride, count as an atom's unless the density has a maximum there.", "The values leave out spin–orbit coupling.", "The remaining notes are on the crystal's structure and ground state.", "r²SCAN puts the magnetic metals Cr, Fe and Co too low in energy beside many of their compounds, so one that has been made can seem unstable, most of all where that element is among its competing phases.", "r²SCAN can give a metal moments that are too large, or that the real one lacks, and can choose the wrong order."], "values": {"mean_charges_e": {"Fe": 0.09, "Ru": -0.39, "Sb": 0.08}, "charges_of_unlike_sites_e": {"Sb1": 0.12, "Sb2": 0.03}, "mean_basin_volumes_Å3": {"Fe": 13.2, "Ru": 18.4, "Sb": 23.8}}, "structure": {"cell": {"a": 5.898, "b": 3.237, "c": 6.633, "beta": 89.82}, "sites": [["Fe", "1a", 0, 0, 0], ["Ru", "1h", 0.5, 0.5, 0.5], ["Sb", "2m", 0.1817, 0, 0.6458], ["Sb", "2n", 0.3089, 0.5, 0.1392]], "relaxed_in": "r²SCAN", "starting_structure": "a calculated one from the Open Quantum Materials Database"}, "ground_state": {"method": "r²SCAN", "program": "our DFT code", "energy_above_hull_meV_per_atom": 44, "magnetic_order": "antiferromagnetic"}, "run_times": {"this_property": ["Our DFT code, r²SCAN single point with Bader charges (12 atoms, 360 k-points, spin-polarised): 53 s on 16 vCPUs (AMD EPYC)."]}}